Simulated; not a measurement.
{"formula": "Cu2MgSiTe3S", "space_group": "Cm", "property": "point defect", "of": {"defect": "Te vacancy", "site": ["Te", "2a", 0.6314, 0, 0.2041]}, "method": {"name": "r²SCAN+rVV10 supercell at one k-point, searched from several starting structures in PBEsol, corrected for its size, and set against HSE06's band edges", "program": "VASP 6.6.1, with our DFT code for the band edges and the permittivity, and pydefect 0.10.1 for the correction", "known_error": "Seven anion vacancies' levels were 0.6 eV from measured ones on average; formation energies were 0.5 eV off for Schottky and Frenkel pairs, nearly all in halides, and a like calculation of neutral oxygen vacancies was 0.8 eV off."}, "notes": ["The remaining notes are on the crystal's structure and ground state.", "r²SCAN+rVV10 puts Cu's and Ag's filled d levels too high, so such a compound's gap is typically 0.6 to 1.1 eV too narrow, and can close."], "caution": "Some of these results are doubtful; see the notes after them.", "values": {"host_band_gap_eV": 1.72, "stable_charges": [2, 0], "further_charges_may_be_stable": true, "transition_levels": [{"charges": "+2/0", "above_valence_band_eV": 0.21, "below_conduction_band_eV": 1.51}], "formation_energy_with_fermi_level_at_valence_band_top_eV": {"+2": 2.03, "+1": 2.28, "0": 2.44}, "formation_energy_with_fermi_level_in_mid_gap_eV": 2.44, "growth_for_these_energies": {"favours_the_defect": "most", "chemical_potentials_from_elements_at_0_K_eV": {"Te": -0.15}, "in_equilibrium_with": ["the phases into which the crystal would decompose, in its place", "solid Cu₄Si from our own calculations", "solid Si₂Te₃ from our own calculations", "solid Cu₃SiTe₄ from Alexandria"]}, "capture_of_a_carrier": {"charge_before": 2, "captures": "electron", "zero_phonon_line_eV": 1.47, "relaxation_energy_eV": 0.54, "mean_phonon_energy_meV": 13, "huang_rhys_factor": 40.1, "classical_barrier_to_nonradiative_capture_eV": 0.4, "emission_peak_if_radiative_eV": 0.93, "emission_width_at_300_K_eV": 0.4}}, "structure": {"cell": {"a": 8.384, "b": 8.391, "c": 6.968, "beta": 125.8}, "sites": [["Cu", "4b", 0, 0.225, 0], ["Mg", "2a", 0.4545, 0, 0.4455], ["Si", "2a", 0.0048, 0, 0.4664], ["Te", "2a", 0.6314, 0, 0.2041], ["Te", "4b", 0.1253, 0.2365, 0.7413], ["S", "2a", 0.0916, 0, 0.2256]], "relaxed_in": "r²SCAN+rVV10", "starting_structure": "a calculated one from the Open Quantum Materials Database"}, "ground_state": {"method": "r²SCAN+rVV10", "program": "our DFT code", "energy_above_hull_meV_per_atom": 87, "magnetic_order": "none"}, "notes_on_the_results": {"notes": ["Charges from +2 to 0 were calculated, in a supercell of 48 atoms whose images lie 10.9 Å apart. There, at one mean-value k-point, away from Γ, VASP relaxed eight defect structures with PBEsol, and then, with r²SCAN+rVV10, the best at each charge that the defect held. A relaxation stops, often at its first step in the second functional, once it is predicted to gain under 4 meV more in the first or 8 meV in the second, and that gain is counted. One that runs out of steps may have up to 50 meV left. The size correction (after Kumagai and Oba) uses a static permittivity of 9.8 to 10.7 by axis. Of two sites it is on the one that is lowest at a charge of +2, by 0.04 eV in PBEsol. Its other charges were started only there, and on another site its levels may differ.", "Aligned by the mean electrostatic potential, HSE06's valence-band top lies 0.47 eV below r²SCAN+rVV10's, and its conduction-band bottom 0.07 eV above r²SCAN+rVV10's, whose gap is 1.18 eV with the supercell's settings. These values leave out spin–orbit coupling, which narrows the ground state's gap by 0.08 eV. Unless it is said below, a deep level stays put while those edges move, so its depth changes by that edge's shift.", "The level (+2/0) takes more than one electron at once, but there the charge +1 lies 0.05 eV higher, so near that a negative U isn't shown.", "At a charge of +2, its nearest Si (at first 2.54 Å away) moves about 0.7 Å outwards, its 2 nearest Cu (at first 2.59 Å away) move about 0.65 Å outwards, and its nearest Mg (at first 2.82 Å away) moves about 0.7 Å outwards. At a charge of 0, its nearest Si (at first 2.54 Å away) moves about 0.45 Å inwards, its 2 nearest Cu (at first 2.59 Å away) move about 0.6 Å outwards, and its nearest Mg (at first 2.82 Å away) moves about 0.3 Å outwards.", "These energies put the crystal 87 meV per atom above its competing phases of other formulas, so it is taken as level with them, which narrows the chemical potentials' range or fixes them.", "At a charge of +2 the defect can capture an electron from the conduction-band bottom, which frees 1.47 eV. The atoms then move, by 6.7 amu^½ Å in mass-weighted distance, and give 0.54 eV to phonons, so the emission peaks at 0.93 eV. Of that relaxation, 0.10 eV is the correction for the cell's size, mostly for the ions' polarisation beyond it. The motion and its forces are only those within the cell. By the forces that set off that motion, the phonons' mean energy is 13 meV, and so the Huang–Rhys factor is 40. That makes the band 0.20 eV wide at half its height in the cold, and 0.40 eV at 300 K. The two states' parabolas cross 0.40 eV up, which is the classical barrier to capture without light. Any error in HSE06's gap passes into these energies. This capture is at the level (+2/+1), 0.25 eV above the valence-band top and 1.47 eV below the conduction-band bottom. That isn't among the levels above, since the state at a charge of +1 misses being stable by 0.05 eV where it comes nearest. In that state, with one unpaired electron and 33% of the atoms' spin on one Si, one Mg atom nearby moves 1.7 Å away from the site, and then has 1 S at 2.48 Å, 4 Te at 2.77 to 3.35 Å, 2 Cu at 2.96 Å and 1 Si at 2.99 Å. Stiff modes rule the phonons' mean energy, so the Huang–Rhys factor is a lower bound. In our tests in GaN, this method's emission peaks were 0.15 to 0.9 eV too low.", "No run was made at a negative charge, since the search stops where PBEsol shows no level of the defect's own for more electrons, so such a state isn't ruled out. That near the valence-band top, and at so high a charge, (+2/0) may not lie in the gap at all, given the error of the correction for the cell's size.", "A separate search, for the crystal's doping limits, found this defect lower, with a formation energy at the valence-band top of 3.89 eV at a charge of −1 and 5.07 eV at −2, though perhaps on another site. So a stable charge or a level may be missing or wrong here.", "No growth is in equilibrium with so unstable a crystal. Its own atoms' chemical potentials are on average 0.09 eV higher than those that are used, and one element's may be many times that, which would shift the formation energies, but not the levels.", "The level (+2/0) lies inside r²SCAN's own valence band, and would leave the gap if it moved with that edge to HSE06's. Only the nearest neighbours are listed, so longer bonds may be left out."]}, "run_times": {"this_property": ["Our DFT code, r²SCAN single point, 2 runs (8 atoms): 10 s (60 k-points) and 24 s (200 k-points) on 4 vCPUs (AMD EPYC).", "Our DFT code, r²SCAN single point with band energies, 2 runs (8 atoms, 60 k-points): 10 s (bands at 21 k-points) and 30 s (bands at 106 k-points) on 4 vCPUs (AMD EPYC).", "Our DFT code, HSE06 single point with band energies (8 atoms, 75 k-points, bands at 5 k-points): 2.0 min on 16 vCPUs (AMD EPYC).", "Our DFT code, r²SCAN single point with band energies (8 atoms, 100 k-points, bands at 4 k-points): 13 s on 4 vCPUs (AMD EPYC).", "Our DFT code, r²SCAN DFPT Γ-point phonons, permittivity and Born charges with their ground state (8 atoms, 120 k-points, further k-points of its own for the field's response): 71 s on 16 vCPUs (AMD EPYC).", "pydefect, finite-size charge corrections, 9 runs: 2 to 3 s each on 4 vCPUs (AMD EPYC), summing to 21 s.", "Its runs, timed or not, include those on the perfect crystal, and any on an element, but not those behind its hull of competing phases."]}}